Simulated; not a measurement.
{"series": "The resistance of grain boundaries in NiAl (CsCl type): the misorientation of the (114) twin, on other planes through [1-10]", "what_changes": "the plane's inclination to (114). A member keeps its usual name, which may be another description of the same boundary.", "about": "These values are gathered from the members' own records, and the series may have further members that aren't given here. A pair of members is compared in the methods that have both. The methods disagree on it if two put it in opposite orders, each by more than any stated margin, and it's otherwise too close to tell if one is within that margin. Signs are counted likewise. A percentage is null where the mean size is within the margin. Agreement between methods doesn't show that they're right.", "quantities": [{"quantity": "the specific resistance at 300 K, in fΩ m²", "methods_and_checks": ["Landauer transmission from plane-wave DFT, in r²SCAN, PBEsol and LAK (the meta-GGA of Lebeda, Aschebrock and Kümmel), across one flat, ordered boundary that r²SCAN relaxed from potentials' proposals. The resistance leaves out the perfect crystals' ballistic one. We found no usable measurement of the resistance of a boundary or fault in such a compound. On elemental metals' clean boundaries this method missed its lab check, as in earlier studies, since real polycrystals resisted up to several times as much."], "members": [{"member": "Σ9 (114)[1-10] symmetric tilt boundary, at 0.0°", "r²SCAN": 0.509, "PBEsol": 0.503, "LAK": 0.519}, {"member": "Σ9 (111)/(-1-15)[1-10] asymmetric tilt boundary, at 35.3°", "r²SCAN": 0.906, "PBEsol": 0.868, "LAK": 0.957}, {"member": "Σ9 (552)/(-1-12)[1-10] asymmetric tilt boundary, at 54.7°", "note": "The bicrystal in which it was searched was distorted even in its grains' middles, so thicker grains may have another form.", "r²SCAN": 0.879, "PBEsol": 0.839, "LAK": 0.939}, {"member": "Σ9 (221)[1-10] symmetric tilt boundary, at 90°", "note": "Few or none of the search's random starts led straight to this form, so a lower one may well exist.", "r²SCAN": 1.11, "PBEsol": 1.06, "LAK": 1.18}], "agreement": {"margin": 0.02, "all methods": {"on_each_member's_sign": {"agree": 4, "disagree": 0}, "on_each_pair's_order": {"agree": 5, "disagree": 0, "too_close_to_tell": 1}}, "PBEsol against r²SCAN": {"on_each_member's_sign": {"agree": 4, "disagree": 0}, "on_each_pair's_order": {"agree": 6, "disagree": 0}, "mean_difference": -0.0335, "mean_absolute_difference_as_percent_of_the_mean_size": 3.9, "mean_absolute_difference_in_changes_between_members_as_percent_of_their_mean_size": 7.3}, "LAK against r²SCAN": {"on_each_member's_sign": {"agree": 4, "disagree": 0}, "on_each_pair's_order": {"agree": 5, "disagree": 0, "too_close_to_tell": 1}, "mean_difference": 0.0477, "mean_absolute_difference_as_percent_of_the_mean_size": 5.6, "mean_absolute_difference_in_changes_between_members_as_percent_of_their_mean_size": 10.3}}}]}